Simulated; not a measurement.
{"formula": "Sr4Fe3O10", "space_group": "P-1", "property": "magnetic ground state among collinear orders", "method": {"name": "r²SCAN+U (U = 2.5 eV on Fe)", "program": "dft", "known_error": "On oxides and halides with a U in our tests, it told rightly whether a magnet has a net moment or is an antiferromagnet in 158 of 184, missed measured ordered moments by 0.3 μB on average, and gave an order to 10 of 11 that really have none. Its competing phases and elements may have used any of our builds. Put on one zero, their energies agreed within 0.13 meV per atom in nine of ten, but about one magnetic run in fifty ended in another state."}, "notes": ["The moments are spins alone, and a site's is that within a sphere whose radius is about 0.4 of its atom's shortest bond.", "A label such as Fe1 counts that element's sites, in the structure's order.", "In our tests on oxides, the gap in r²SCAN with a U missed measured ones by 0.5 eV on average, and was about as often too wide as too narrow."], "caution": "Some of these results are doubtful; see the notes after them.", "values": {"magnetic_order": "ferrimagnetic", "kind_of_order_is_decided_in_this_method": false, "net_moment_μB_per_formula_unit": 8.0, "magnetisation_T": 0.39, "site_moments_μB": {"Fe1": [3.12, -3.12], "Fe2": 3.37, "Fe3": 3.32, "O1": 0.09, "O2": [0.13, -0.13], "O3": 0.08, "O4": 0.03, "O5": 0.07, "O6": 0.07, "O7": [0.04, -0.04], "O8": [0.06, -0.03], "O9": [0.08, -0.08], "O10": 0.11}, "list_of_orders": [{"order": "the ground state's order (spins opposed in all of the Fe1–Fe1 pairs at 3.03 Å, none of the Fe2–Fe3 pairs at 3.80 Å, none at 3.89 Å, half of the Fe1–Fe2 pairs at 3.97 Å and half of the Fe1–Fe3 pairs at 4.14 Å)", "energy_meV_per_magnetic_atom": -8.6}, {"order": "spins opposed in all of the Fe1–Fe1 pairs at 3.03 Å, none of the Fe2–Fe3 pairs at 3.80 Å, none at 3.89 Å, none of the Fe1–Fe2 pairs at 3.97 Å and all of the Fe1–Fe3 pairs at 4.14 Å", "energy_meV_per_magnetic_atom": -8.6}, {"order": "spins opposed in all of the Fe1–Fe1 pairs at 3.03 Å, none of the Fe2–Fe3 pairs at 3.80 Å, none at 3.89 Å, all of the Fe1–Fe2 pairs at 3.97 Å and none of the Fe1–Fe3 pairs at 4.14 Å", "energy_meV_per_magnetic_atom": -6.7}, {"order": "parallel spins", "energy_meV_per_magnetic_atom": 0}]}, "structure": {"cell": {"a": 7.547, "b": 7.79, "c": 8.959, "alpha": 64.08, "beta": 89.27, "gamma": 89.2}, "sites": [["Sr", "2i", -0.0003, 0.401, 0.2221], ["Sr", "2i", 0.0093, 0.1242, 0.7761], ["Sr", "2i", 0.4921, 0.6184, 0.7646], ["Sr", "2i", 0.4944, 0.8783, 0.2348], ["Fe", "2i", 0.1987, 0.9769, 0.4986], ["Fe", "2i", 0.2512, 0.2453, 0.0095], ["Fe", "2i", 0.252, 0.746, 0.0086], ["O", "2i", 0.005, 0.2412, 0.0179], ["O", "2i", 0.0273, 0.1568, 0.4979], ["O", "2i", 0.2495, 0.6216, 0.2352], ["O", "2i", 0.253, 0.3532, 0.7811], ["O", "2i", 0.2499, 0.9836, 0.0122], ["O", "2i", 0.252, 0.5176, 0.9909], ["O", "2i", 0.2564, 0.9194, 0.7179], ["O", "2i", 0.2503, 0.1383, 0.2643], ["O", "2i", 0.34, 0.7953, 0.4989], ["O", "2i", 0.4949, 0.2399, 0.0179]], "relaxed_in": "r²SCAN+U (U = 2.5 eV on Fe)", "starting_structure": "a calculated one from the Materials Project"}, "ground_state": {"method": "r²SCAN+U", "program": "dft", "energy_above_hull_meV_per_atom": 92}, "notes_on_the_results": {"notes": ["By their coarse meshes of k-points, the list's energies can be several meV off.", "The crystal lies 92 meV per atom above another structure of this formula, one from Alexandria in space group I4/mmm.", "The magnetic order is undecided, since the lowest states are too close to rank with confidence. One of them has opposed spins and no net moment, and the values are for another. Spins are opposed in all of the Fe1–Fe1 pairs at 3.02 Å and in none of the Fe2–Fe3 pairs at 3.75 Å. The pairs that O bridges at over 140° are Fe–O–Fe at 3.75 to 3.90 Å (171 to 178°), all parallel; and Fe–O–Fe at 3.96 Å (161°) and 4.14 Å (157°), half opposed.", "This is the lowest state found from 43 collinear starts. The list's distances and energies, per Fe, are from rougher runs with fewer k-points, on the structure relaxed from parallel spins. With the two compared states relaxed and with the full k-points, this state lies 9.6 meV per Fe below parallel spins. The gap depends on the order: in r²SCAN+U and on the same k-points, another state, with opposed spins and no net moment, has a gap that is 0.10 eV wider. The list leaves out further states, from +0.2 up.", "In its magnetic order, a distortion shifts atoms by up to 0.02 Å, which is averaged out in the structure that is given. Before that averaging, half of Fe3 has 6 O (5 at 1.83 to 1.95 and 1 at 2.33 Å) and half has 6 O (5 at 1.83 to 1.95 and 1 at 2.38 Å).", "The electrons with a U may settle in several states, and this is the lowest that a search found in this cell."]}}